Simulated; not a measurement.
{"formula": "GaCr(BO3)2", "space_group": "R-3", "property": "lattice thermal conductivity", "of": {"temperature_K": 600}, "method": {"name": "the phonons' Boltzmann equation with three-phonon, four-phonon and isotope scattering but none by spins, and wave-like tunnelling between branches, on forces from r²SCAN+U", "program": "The DFT code, phono3py 4.13 and FourPhonon 1.3, with our own scripts for the force constants", "known_error": "In our test of r²SCAN near 300 K on 44 crystals that are bonded in three dimensions, it lay typically 13% above single crystals' measured values and 50% above polycrystals', and one in ten was off by a factor of 2. None of those was a metal or a magnet, or held hydrogen."}, "notes": ["The conductivity is a mean over directions, for the perfect lattice as it is at 0 K, whether or not that survives to this temperature.", "The force constants were fitted to the forces in 142 randomly displaced supercells, with Born charges found by perturbation theory with PBEsol+U, on the crystal as relaxed in that, with a U of 2.8 eV on Cr.", "The forces are those of the ferromagnetic state that was calculated, at 0 K. Heat that the spins carry is left out, and so is their scattering of phonons. That scattering would lower the lattice's part, above all where the spins are disordered. In our test at 300 K, MnF₂, MnO and MnTe, and NiO and Fe₂O₃ with a U, came out at 0.7 to 1.4 times their measured conductivities, but Cr₂O₃ at 3.4 times.", "The strongest bonds set the cubic forces' share, which says little of a loosely held atom.", "The carriers' medians are weighted by the heat that each mode carries, and that of the free path needn't be the product of the other two. These medians follow whichever modes still carry the heat, so more scattering can raise them.", "Branches are counted from the lowest at each wavevector.", "The phonons' mesh has 1,089 wavevectors, and a listed mode's share of the heat is that of all its equivalent wavevectors together. The modes nearest Γ also stand for the longer waves that the mesh misses, so their shares, and those of the lowest frequencies, depend on the mesh.", "Tunnelling between branches is in the conductivity, and is left out of the shares of the heat and of the medians.", "The crystal is taken as perfectly ordered, and any mixing of its elements on one kind of site, as in a solid solution, would usually lower the conductivity, and greatly if their masses differ widely.", "The heat capacity and the diffusivity too are the vibrations' alone.", "Wavevectors q are in the reciprocal axes of the conventional cell.", "The remaining notes are on the crystal's structure and ground state.", "In our tests on oxides, the gap in r²SCAN with a U missed measured ones by 0.5 eV on average, and was about as often too wide as too narrow.", "r²SCAN+U can choose the wrong magnetic order, or give one to a crystal that really has none."], "structure": {"cell": {"a": 4.579, "c": 14.253}, "sites": [["Ga", "3a", 0, 0, 0], ["Cr", "3b", 0, 0, 0.5], ["B", "6c", 0, 0, 0.2505], ["O", "18f", 0.0011, 0.3011, 0.7495]], "relaxed_in": "r²SCAN+U (U = 1 eV on Cr)", "starting_structure": "a calculated one from the Alexandria database"}, "values": {"conductivity_W_per_m_K": 11, "conductivity_by_axis_W_per_m_K": {"a": 11, "b": 11, "c": 10}, "isotopically_pure_conductivity_W_per_m_K": 11, "conductivity_in_100_nm_grains_W_per_m_K": 7.8, "conductivity_by_axis_within_one_100_nm_grain_W_per_m_K": {"a": 8.3, "b": 8.3, "c": 6.8}, "frequency_below_which_heat_is_carried_in_100_nm_grains_cm-1": {"50%": 141, "90%": 339}, "percent_of_heat_by_the_lowest_three_branches_in_100_nm_grains": 73, "lattice_thermal_diffusivity_mm2_per_s": 2.7, "isochoric_heat_capacity_MJ_per_m3_K": 4.01, "heat_carriers": {"median_free_path_nm": 28, "median_speed_km_per_s": 4.8, "median_lifetime_ps": 5.3, "percent_of_heat_capacity_that_carries_half_the_heat": 0.86}, "frequency_below_which_heat_is_carried_cm-1": {"50%": 120, "90%": 308}, "percent_of_heat_by_frequency_cm-1": {"0 to 50": 7, "50 to 100": 35, "100 to 150": 25, "150 to 200": 13, "200 to 250": 4, "250 to 300": 5, "300 to 350": 5, "350 to 400": 2, "over 400": 4}, "percent_of_heat_by_branch": {"1": 26, "2": 27, "3": 27, "4": 3, "5": 2, "6": 2, "7 to 30": 13}, "modes_that_carry_the_most_heat": [{"branch": 3, "at": "q = (1/11, 0, 0)", "equivalent_wavevectors": 6, "frequency_cm-1": 76, "speed_km_per_s": 9.8, "lifetime_ps": 12, "percent_of_heat": 5.2}, {"branch": 2, "at": "q = (1/11, 0, 0)", "equivalent_wavevectors": 6, "frequency_cm-1": 45, "speed_km_per_s": 5.9, "lifetime_ps": 29, "percent_of_heat": 4.4}, {"branch": 3, "at": "q = (0, 0, 1/3)", "equivalent_wavevectors": 2, "frequency_cm-1": 61, "speed_km_per_s": 7.8, "lifetime_ps": 41, "percent_of_heat": 4.2}, {"branch": 2, "at": "q = (1/11, 0, 1/3)", "equivalent_wavevectors": 6, "frequency_cm-1": 54, "speed_km_per_s": 5.0, "lifetime_ps": 32, "percent_of_heat": 3.1}, {"branch": 3, "at": "q = (0, 1/11, 1/3)", "equivalent_wavevectors": 6, "frequency_cm-1": 91, "speed_km_per_s": 8.3, "lifetime_ps": 10, "percent_of_heat": 2.8}, {"branch": 1, "at": "q = (0, 1/11, 1/3)", "equivalent_wavevectors": 6, "frequency_cm-1": 56, "speed_km_per_s": 5.0, "lifetime_ps": 24, "percent_of_heat": 2.4}, {"branch": 3, "at": "q = (1/11, 0, 1/3)", "equivalent_wavevectors": 6, "frequency_cm-1": 99, "speed_km_per_s": 9.0, "lifetime_ps": 6.0, "percent_of_heat": 1.9}, {"branch": 1, "at": "q = (1/11, 0, 1/3)", "equivalent_wavevectors": 6, "frequency_cm-1": 51, "speed_km_per_s": 4.8, "lifetime_ps": 19, "percent_of_heat": 1.7}], "heat_capacity_weighted_anharmonic_linewidth_percent_of_frequency": 1.8, "cubic_forces_at_classical_thermal_displacements_percent_of_harmonic": 17, "four_phonon_percent_of_heat_carrying_phonons_scattering": 6, "tunnelling_percent_of_conductivity": 5}, "ground_state": {"method": "r²SCAN+U", "program": "dft", "energy_above_hull_meV_per_atom": 0, "magnetic_order": "ferromagnetic"}, "notes_on_the_results": {"notes": ["The conductivity would be 6% higher without four-phonon scattering, and 1% higher in the relaxation-time approximation.", "Our own correction for the longest sound waves, which phono3py's mesh samples poorly, gives 12% of the conductivity.", "The grains' walls are taken to scatter every phonon. The conductivity in grains includes 0.52 W/(m K) of tunnelling, which was calculated again with the walls' scattering added to the modes' widths. The values by axis within one grain include tunnelling.", "Tunnelling isn't calculated again for the mean values without four-phonon scattering and with one isotope of each element, but is held at 0.51 W/(m K).", "By the fitted force constants, the lowest optical mode at Γ is 247 cm⁻¹, moving the atoms mostly perpendicular to c, with 56% of its kinetic energy on Ga, 28% on O and 15% on Cr; and the lowest mode of the waves that double the cell, at q = (0, 0, 3/2), is 157 cm⁻¹, moving the atoms mostly perpendicular to c, with 67% of its kinetic energy on Ga and 26% on O. A mode can be low because its atoms are heavy, so these shares needn't show which atom is held most loosely.", "A separate calculation of its harmonic spectrum, by frozen waves, found no imaginary mode at its own wavevectors."]}, "run_times": {"this_property": ["Drawing of randomly displaced supercells: 2 s on 4 vCPUs (AMD EPYC).", "r²SCAN+U single point, 100 runs (spin-polarised): from 8 s (40 atoms, 12 k-points) to 22 s (50 atoms, 16 k-points) on 16 vCPUs (AMD EPYC), summing to 22 min.", "r²SCAN+U single point, 46 runs (spin-polarised): from 16 s (30 atoms, 12 k-points) to 34 s (30 atoms, 18 k-points) on 4 vCPUs (AMD EPYC), summing to 17 min.", "PBEsol+U single point, 2 runs (10 atoms, spin-polarised): 6 s (100 k-points) and 13 s (448 k-points) on 4 vCPUs (AMD EPYC).", "PBEsol+U relaxation (10 atoms, 100 k-points, spin-polarised, 5 steps): 10 s on 4 vCPUs (AMD EPYC).", "PBEsol+U single point with band energies (10 atoms, 448 k-points, bands at 140 k-points, spin-polarised): 9 s on 16 vCPUs (AMD EPYC).", "PBEsol+U single point with band energies, 2 runs (10 atoms, 448 k-points, spin-polarised): 12 s (bands at 38 k-points) and 15 s (bands at 57 k-points) on 4 vCPUs (AMD EPYC).", "PBEsol+U DFPT permittivity and Born charges with their ground state (10 atoms, 100 k-points, 144-point k-mesh for the field's response in a reduced basis, 720-point k-mesh for the sum of the electric susceptibility, spin-polarised): 90 s on 16 vCPUs (Intel Xeon).", "phono3py and FourPhonon, phonon Boltzmann transport with three-phonon scattering and randomly sampled four-phonon processes, after a fit of force constants to given forces (10 atoms, 1,089 three-phonon q-points): 3.6 min on 16 vCPUs (AMD EPYC).", "Together these used 8.4 vCPU-hours."]}}